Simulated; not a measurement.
{"material": "amorphous SiO₂/largely crystalline HfO₂ with an oxide layer of 50% Ca and 50% Ta", "family": "dipole layers between amorphous silica and largely crystalline hafnia", "design": {"dopant": "Ta", "codopant": "Ca", "share": 50}, "added_cations_1e14_per_cm2": {"Ca": 3.63, "Ta": 3.63}, "method": "Learned potentials made this structure. NEP89 quenched the two films, and PET-MAD relaxed them, and then, with every mass set to 25 u, melted the middle of the stack at 5000 K, held it at 3200 K for 4.5 ps, cooled it to 1400 K in 9 ps and then to 100 K, and relaxed it. r²SCAN at 500 eV (PAW, Γ point, dipole correction) then relaxed it for up to 12 steps, towards 0.12 eV/Å. Atoms tagged 0 stayed where the potentials put them, and those tagged 2 moved as one body. The undoped stacks' and crystalline oxides' values were calculated beforehand in the DFT code, with the same PAW files. A threshold shift is the vacuum step of a blank, which is the same stack with a layer of HfO₂, less this stack's.", "check_against_measurements": "This method missed its check: for six elements, differences between mean shifts were 0.32 V off, where 0.25 was allowed and predicting no change gives 0.44. That supports a large change's direction, and not its size. The other quantities are unchecked. No measured shift was compared for Ca.", "limits": "There is no silicon channel, gate metal or fixed charge, and the layer was put at the interface by hand. The potentials have no explicit long-range electrostatics. PET-MAD's energies favour large dipoles more than r²SCAN's do, so it probably exaggerates differences between layers. The slab's free faces can set its gap. The melt's height is fixed by an assumed volume for each oxide, which the added thickness mostly repeats.", "note": "This is one small glass. Its step scatters from glass to glass by 0.6 to 1.2 V, depending on the layer, so only the mean of many is a prediction. A state's shares are as the DFT code divides it among the atoms, and another division would give other shares.", "zero_of_the_shifts": "The blank only adds HfO₂ to HfO₂, which should shift nothing, yet its vacuum step lies 0.26 ± 0.05 V from that of the stack with no layer, for an unknown cause. So the zero of these shifts is unsure by about that much, and those from the blank were mostly more negative than the measured ones.", "threshold_shift_of_all_cells_V": {"mean": -0.554, "standard_error": 0.076, "cells": 128, "mean_from_the_stack_with_no_layer": -0.289}, "r2SCAN": {"vacuum_step_hafnia_less_silica_eV": -0.988, "slab_gap_eV": 2.774, "highest_filled_state_shares": {"O": 0.95, "Si": 0.04, "Hf": 0.0, "Ca": 0.01, "Ta": 0.0}, "lowest_empty_state_shares": {"O": 0.34, "Si": 0.0, "Hf": 0.08, "Ca": 0.0, "Ta": 0.58}, "threshold_shift_V": -0.639, "largest_force_left_eV_per_angstrom": 0.12, "dopants": {"Ca": {"effective_coordination_number": 4.72, "oxygen_bond_angstrom": 2.372, "share_of_its_oxygens_on_Si": 0.5, "share_of_its_oxygens_on_Hf": 0.55}, "Ta": {"effective_coordination_number": 5.34, "oxygen_bond_angstrom": 1.983, "share_of_its_oxygens_on_Si": 0.1, "share_of_its_oxygens_on_Hf": 0.8}}, "Si_O_Si_bridges": 45, "oxygens_on_one_Si": 7, "O_O_bonds": 0}, "structure_from_the_learned_potentials": {"cell_angstrom": [10.5, 10.5, 29.0], "elements": "O O O Si O Si Si Si O O O O O O Si O Si Si O O O O O O Si O Si O O Si Si Si O Si O O O Si Si O O O O O O O O Si O O O Si O Si O O O O O O Si O Si O Si O Si O Si O Si O O O O O O O Hf O O O O O O Hf Hf Hf O Hf O Hf O O Hf O O O O O O O O O O Hf O O Hf O O O O Hf O Hf Hf O O O O Hf O Hf O O Hf O O O Hf Hf O O Hf Hf Hf Hf O Hf Hf O O Hf O O O O O O Ca Ca O O O Ta Ta Ta O Ca O O Ta O O Ca", "tags": "1010001111111110011110001100010101011111001110111010111000000010011100001121121121221222111112221212112112221122111122222121122111112122222122211111111111111111111111", "positions_angstrom": [[7.148, 6.863, 10.9], [4.009, 0.845, 5.672], [9.445, 2.39, 12.686], [4.506, 9.771, 5.786], [3.148, 3.468, 6.139], [2.521, 4.906, 6.735], [3.523, 4.938, 9.721], [8.916, 2.244, 11.156], [5.866, 0.879, 12.438], [10.242, 2.717, 10.25], [0.288, 9.174, 14.908], [9.404, 8.254, 12.15], [2.217, 5.422, 10.506], [10.143, 5.388, 10.567], [4.681, 0.941, 13.517], [4.399, 2.02, 8.032], [7.486, 9.611, 5.978], [4.151, 1.889, 9.676], [3.37, 0.307, 12.826], [3.061, 0.813, 10.275], [7.015, 9.317, 11.774], [7.993, 0.663, 5.837], [10.472, 0.589, 6.221], [8.596, 8.468, 5.564], [6.469, 0.309, 10.998], [6.638, 4.97, 8.8], [9.773, 7.464, 6.12], [3.448, 8.718, 5.075], [9.188, 4.302, 8.249], [2.264, 0.51, 11.699], [3.411, 1.947, 6.734], [9.481, 4.113, 9.818], [0.634, 7.739, 5.23], [0.517, 2.762, 13.015], [2.069, 1.305, 7.392], [1.311, 9.673, 11.826], [0.807, 2.554, 14.56], [8.049, 8.289, 11.125], [0.979, 5.477, 11.522], [8.094, 3.607, 10.612], [2.666, 6.396, 6.027], [0.243, 10.16, 8.617], [8.675, 8.715, 9.697], [3.677, 3.378, 10.083], [0.91, 4.31, 12.632], [9.349, 5.873, 6.047], [5.882, 9.859, 9.707], [0.522, 8.276, 11.641], [0.592, 8.001, 10.058], [8.902, 1.745, 8.115], [5.671, 1.689, 10.177], [9.834, 4.478, 6.76], [4.762, 5.792, 10.46], [4.294, 3.9, 14.835], [8.013, 0.964, 10.848], [1.863, 9.152, 6.916], [10.144, 7.732, 7.696], [6.03, 9.548, 5.205], [9.42, 3.087, 5.955], [0.948, 4.583, 6.909], [9.185, 1.55, 6.515], [3.348, 5.159, 8.093], [6.173, 6.197, 9.624], [7.209, 9.273, 7.541], [2.166, 7.961, 5.801], [4.457, 2.443, 14.103], [10.134, 8.705, 8.969], [2.912, 3.864, 15.847], [1.078, 0.036, 7.277], [4.611, 9.432, 7.384], [5.838, 8.989, 8.339], [5.655, 7.423, 8.727], [0.776, 0.698, 20.275], [0.485, 6.035, 18.313], [1.732, 4.208, 23.872], [2.985, 7.768, 19.591], [8.446, 9.776, 18.643], [4.171, 0.699, 23.922], [9.823, 4.168, 18.54], [8.36, 4.179, 20.032], [1.768, 2.462, 21.916], [8.814, 7.884, 16.658], [1.731, 0.708, 23.869], [6.984, 7.703, 23.873], [3.115, 5.971, 17.735], [5.609, 4.202, 22.399], [0.361, 4.205, 22.397], [8.277, 5.951, 23.497], [0.603, 4.24, 20.232], [8.516, 0.62, 17.216], [3.417, 0.809, 20.044], [7.014, 2.665, 19.8], [2.479, 8.127, 16.186], [4.174, 4.201, 23.923], [5.609, 0.7, 22.4], [9.422, 0.704, 23.925], [1.408, 1.794, 12.087], [1.77, 9.453, 21.915], [5.158, 9.381, 18.698], [9.425, 4.203, 23.922], [9.967, 6.517, 14.694], [5.731, 5.594, 18.237], [9.74, 2.456, 22.107], [3.103, 4.212, 19.604], [5.446, 2.523, 18.461], [8.275, 9.451, 23.498], [9.745, 9.456, 22.109], [4.492, 2.451, 22.109], [6.862, 9.212, 19.842], [5.818, 7.55, 20.326], [7.019, 5.954, 21.914], [9.743, 5.954, 22.103], [8.234, 7.612, 19.925], [3.854, 7.932, 17.698], [0.508, 7.813, 20.245], [1.994, 5.954, 19.69], [8.274, 2.453, 23.5], [4.494, 9.45, 22.107], [7.02, 9.448, 21.916], [6.984, 4.205, 23.87], [1.733, 7.702, 23.866], [4.296, 4.218, 17.812], [1.77, 5.95, 21.91], [9.631, 7.63, 18.533], [8.245, 10.118, 15.418], [4.494, 5.951, 22.106], [0.358, 0.707, 22.399], [6.386, 0.397, 17.097], [5.502, 7.868, 16.525], [0.705, 2.582, 18.343], [1.742, 9.483, 19.747], [2.011, 2.43, 19.808], [9.425, 7.701, 23.919], [6.122, 0.721, 20.129], [0.361, 7.702, 22.394], [5.612, 7.7, 22.4], [3.025, 5.95, 23.495], [3.024, 2.453, 23.498], [4.174, 7.7, 23.923], [7.045, 5.857, 19.775], [3.025, 9.45, 23.497], [7.017, 2.452, 21.917], [6.981, 0.702, 23.87], [6.36, 9.453, 15.638], [4.38, 5.144, 13.825], [8.376, 2.413, 18.187], [2.947, 9.942, 17.927], [0.162, 4.008, 16.55], [0.023, 0.864, 16.662], [7.23, 7.755, 14.38], [6.994, 2.795, 8.586], [5.516, 6.618, 12.738], [5.4, 4.173, 16.021], [3.096, 2.166, 17.839], [1.132, 6.921, 12.301], [1.339, 2.432, 16.422], [1.419, 9.77, 16.31], [4.554, 0.752, 18.537], [5.85, 4.199, 20.359], [1.38, 5.848, 15.904], [2.329, 0.767, 15.715], [0.576, 9.096, 18.02], [9.139, 8.103, 14.828], [8.456, 5.78, 18.121], [4.994, 10.346, 14.659], [6.928, 6.029, 16.379]]}, "structure_after_r2SCAN": {"cell_angstrom": [10.5, 10.5, 29.0], "elements": "O O O Si O Si Si Si O O O O O O Si O Si Si O O O O O O Si O Si O O Si Si Si O Si O O O Si Si O O O O O O O O Si O O O Si O Si O O O O O O Si O Si O Si O Si O Si O Si O O O O O O O Hf O O O O O O Hf Hf Hf O Hf O Hf O O Hf O O O O O O O O O O Hf O O Hf O O O O Hf O Hf Hf O O O O Hf O Hf O O Hf O O O Hf Hf O O Hf Hf Hf Hf O Hf Hf O O Hf O O O O O O Ca Ca O O O Ta Ta Ta O Ca O O Ta O O Ca", "tags": "1010001111111110011110001100010101011111001110111010111000000010011100001121121121221222111112221212112112221122111122222121122111112122222122211111111111111111111111", "positions_angstrom": [[7.165, 6.79, 10.862], [4.009, 0.845, 5.672], [9.598, 2.212, 12.585], [4.506, 9.771, 5.786], [3.148, 3.468, 6.139], [2.521, 4.906, 6.735], [3.547, 4.865, 9.706], [9.016, 2.137, 11.07], [5.93, 0.784, 12.359], [10.318, 2.673, 10.164], [0.432, 8.62, 14.673], [9.456, 8.064, 12.125], [2.222, 5.299, 10.477], [10.162, 5.31, 10.61], [4.741, 0.589, 13.403], [4.399, 2.02, 8.032], [7.486, 9.611, 5.978], [4.222, 1.83, 9.662], [3.456, -0.019, 12.646], [3.162, 0.684, 10.16], [7.12, 9.266, 11.756], [7.993, 0.663, 5.837], [10.472, 0.589, 6.221], [8.596, 8.468, 5.564], [6.565, 0.233, 10.951], [6.639, 4.958, 8.769], [9.773, 7.464, 6.12], [3.448, 8.718, 5.075], [9.188, 4.302, 8.249], [2.348, 0.353, 11.565], [3.411, 1.947, 6.734], [9.519, 4.063, 9.803], [0.634, 7.739, 5.23], [0.672, 2.574, 12.891], [2.069, 1.305, 7.392], [1.286, 9.605, 11.74], [1.043, 2.174, 14.373], [8.084, 8.184, 11.115], [1.022, 5.358, 11.528], [8.159, 3.51, 10.599], [2.666, 6.396, 6.027], [0.243, 10.16, 8.617], [8.719, 8.66, 9.708], [3.747, 3.316, 10.092], [1.01, 4.168, 12.625], [9.349, 5.873, 6.047], [5.897, 9.798, 9.724], [0.572, 8.164, 11.596], [0.64, 7.92, 10.008], [8.902, 1.745, 8.115], [5.755, 1.636, 10.122], [9.834, 4.478, 6.76], [4.774, 5.738, 10.431], [4.353, 3.499, 14.728], [8.104, 0.869, 10.772], [1.863, 9.152, 6.916], [10.144, 7.732, 7.696], [6.03, 9.548, 5.205], [9.42, 3.087, 5.955], [0.948, 4.583, 6.909], [9.185, 1.55, 6.515], [3.348, 5.159, 8.093], [6.171, 6.181, 9.596], [7.209, 9.273, 7.541], [2.166, 7.961, 5.801], [4.449, 2.032, 14.052], [10.165, 8.687, 8.974], [3.033, 3.41, 15.787], [1.078, 0.036, 7.277], [4.611, 9.432, 7.384], [5.838, 8.989, 8.339], [5.655, 7.423, 8.727], [0.936, 0.132, 20.02], [0.621, 5.484, 18.054], [1.898, 3.639, 23.623], [3.13, 7.24, 19.361], [8.599, 9.224, 18.398], [4.337, 0.13, 23.673], [9.955, 3.609, 18.318], [8.496, 3.618, 19.801], [1.933, 1.892, 21.666], [8.907, 7.339, 16.403], [1.897, 0.139, 23.62], [7.15, 7.133, 23.624], [3.258, 5.455, 17.552], [5.775, 3.633, 22.15], [0.526, 3.636, 22.148], [8.443, 5.382, 23.248], [0.752, 3.689, 19.99], [8.662, 0.072, 16.98], [3.591, 0.266, 19.836], [7.153, 2.099, 19.55], [2.642, 7.578, 15.942], [4.34, 3.632, 23.674], [5.774, 0.131, 22.151], [9.588, 0.135, 23.676], [1.596, 1.716, 11.892], [1.935, 8.884, 21.666], [5.312, 8.831, 18.437], [9.59, 3.634, 23.673], [10.016, 5.985, 14.439], [5.866, 5.138, 18.013], [9.906, 1.887, 21.858], [3.234, 3.661, 19.38], [5.571, 1.964, 18.218], [8.441, 8.882, 23.249], [9.911, 8.887, 21.86], [4.658, 1.882, 21.86], [7.013, 8.657, 19.595], [5.971, 6.998, 20.076], [7.185, 5.384, 21.664], [9.909, 5.384, 21.854], [8.385, 7.063, 19.682], [4.019, 7.381, 17.46], [0.656, 7.238, 19.987], [2.125, 5.427, 19.44], [8.44, 1.884, 23.25], [4.66, 8.881, 21.858], [7.186, 8.878, 21.667], [7.149, 3.636, 23.62], [1.899, 7.132, 23.617], [4.46, 3.721, 17.661], [1.936, 5.38, 21.661], [9.753, 7.072, 18.267], [8.402, 9.584, 15.175], [4.66, 5.382, 21.857], [0.524, 0.137, 22.15], [6.553, -0.142, 16.853], [5.622, 7.373, 16.216], [0.817, 2.018, 18.142], [1.87, 8.908, 19.495], [2.154, 1.875, 19.575], [9.591, 7.132, 23.67], [6.28, 0.158, 19.885], [0.526, 7.133, 22.145], [5.778, 7.131, 22.15], [3.19, 5.381, 23.246], [3.19, 1.883, 23.249], [4.34, 7.131, 23.674], [7.204, 5.311, 19.537], [3.191, 8.88, 23.248], [7.183, 1.882, 21.667], [7.146, 0.132, 23.62], [6.491, 8.974, 15.366], [4.36, 4.75, 13.73], [8.512, 1.848, 17.958], [3.08, 9.39, 17.698], [0.25, 3.445, 16.356], [0.176, 0.324, 16.432], [7.332, 7.294, 14.096], [7.004, 2.807, 8.564], [5.546, 6.265, 12.738], [5.53, 3.725, 15.84], [3.202, 1.584, 17.626], [1.209, 6.822, 12.256], [1.478, 1.879, 16.242], [1.58, 9.209, 16.063], [4.677, 0.197, 18.316], [5.983, 3.64, 20.084], [1.459, 5.291, 15.686], [2.448, 0.236, 15.47], [0.708, 8.528, 17.749], [9.249, 7.6, 14.561], [8.593, 5.234, 17.889], [5.113, 9.898, 14.422], [7.076, 5.519, 16.147]]}, "run_times": ["melt and quench of 2 cells with the learned potential PET-MAD, 64 runs (166 atoms): 2,098 to 5,606 s each on 4 vCPUs (AMD EPYC, Intel Xeon).", "r²SCAN relaxation, 128 runs (166 atoms): 123 to 838 s each on 16 vCPUs (AMD EPYC, Intel Xeon).", "HSE06 single point, 4 runs (166 atoms): 647 to 908 s each on 16 vCPUs (AMD EPYC, Intel Xeon)."]}